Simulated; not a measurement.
{"formula": "LaSb", "space_group": "Fm-3m", "property": "relaxed structure and ground state", "method": {"name": "revPBE", "program": "dft", "in_general": "The crystal is relaxed with density functional theory in a plane-wave PAW code, using revPBE, a GGA functional, with spin. DFT starts from a learned potential's guess (PET-MAD or PET-OMat) where that lies near the starting structure, and from the starting structure too where the guess goes far. A few collinear magnetic orders are tried wherever a moment survives, and the relaxation keeps the starting symmetry unless such an order lowers it. All this is at 0 K, for perfectly ordered crystals, without zero-point energy, spin–orbit coupling, a Hubbard U or long-range dispersion forces."}, "structure": {"cell": {"a": 6.594}, "sites": [["La", "4a", 0, 0, 0], ["Sb", "4b", 0.5, 0.5, 0.5]], "relaxed_in": "revPBE", "starting_structure": "a measured one from the Crystallography Open Database", "before_relaxation": {"space_group": "Fm-3m", "cell": {"a": 6.49}, "sites": [["La", "4a", 0, 0, 0], ["Sb", "4b", 0.5, 0.5, 0.5]]}}, "values": {"volume_Å3_per_atom": 35.84, "density_g_per_cm3": 6.04, "formation_energy_eV_per_atom": -1.282, "band_gap_eV": 0.0, "magnetic_order": "none"}, "measured": ["Measured at an unlisted temperature: a = 6.490 Å (Abdusalyamova et al., Journal of the Less-Common Metals 166, 221, 1990; COD 1537613). The relaxed volume is 4.9% larger."], "notes_on_the_results": {"notes": ["Relaxed LaSb: space group Fm-3m, 2 atoms in the primitive cell, 35.84 Å³ per atom, 6.04 g/cm³", "Neighbours: La has 6 Sb at 3.30 Å [octahedron]. Sb has 6 La at 3.30 Å [octahedron].", "Formation energy: −1.282 eV per atom, from double hcp La (space group P6_3/mmc) and rhombohedral Sb (space group R-3m).", "Magnetism: no moments. No lower state came from starting with parallel spins.", "Band gap (revPBE): none, as the valence and conduction bands overlap, by at least 0.29 eV. The density of states at the Fermi level, averaged over about 0.1 eV, is 0.11 per eV per atom."]}, "run_times": {"this_calculation": ["revPBE single point, 4 runs (2 atoms): from 1 s (5×5×5 k-mesh, spin-polarised) to 2 s (9×9×9 k-mesh, spin-polarised, light settings) on 4 vCPUs (AMD EPYC), summing to 5 s.", "revPBE relaxation, 2 runs (2 atoms): 5 s (11×11×11 k-mesh, 5 steps) and 5 s (14×14×14 k-mesh, 3 steps) on 4 vCPUs (AMD EPYC).", "revPBE single point with band energies, 3 runs (2 atoms, 9×9×9 k-mesh): from 1 s (bands at 5 k-points) to 3 s (bands at 332 k-points) on 4 vCPUs (AMD EPYC), summing to 6 s.", "Together these used 84 vCPU-seconds."]}}